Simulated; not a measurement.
{"formula": "La2Pd4Pt2B", "space_group": "I4/mmm", "property": "surface energy and work function", "of": {"face": "(1 0 1)", "termination": "LaPd2Pt, with B at 1.26 Å beneath it as cut"}, "method": {"name": "r²SCAN on a slab", "program": "dft", "known_error": "In our r²SCAN tests, work functions were 0.2 eV too low on average and up to 0.7 (37 faces of 16 crystals), and five elements' mean surface energies within 21% of measurement; compounds' are untested."}, "notes": ["The surface stress is rough: in our test on one face of a metal, it went from 0.8 to 1.9 N/m with the mesh and the thickness.", "The cut breaks 12.5 La–Pd (3.03 Å), 12.5 Pd–Pt (2.99 Å), 6.3 La–Pt (3.04 Å) and 6.3 Pd–Pd (2.89 Å) bonds per nm², for the two new faces together.", "The slab is bare and stoichiometric. A learned potential (PET-OMat) chose its cut and starting positions, from which r²SCAN relaxed it. A reconstruction may have been missed, and no other thickness was tried.", "The values leave out spin–orbit coupling."], "values": {"surface_energy_J_per_m2": 1.01, "work_function_eV": 3.89, "tensile_surface_stress_averaged_over_directions_N_per_m": 3.6, "outer_atoms_move_out_from_slab_middle_A": {"Pt": -0.09, "La": 0.2, "Pd": -0.09}}, "structure": {"cell": {"a": 6.072, "c": 8.566}, "sites": [["La", "4d", 0, 0.5, 0.25], ["Pd", "8h", 0.2622, 0.2622, 0], ["Pt", "4e", 0, 0, 0.2455], ["B", "2a", 0, 0, 0]], "relaxed_in": "r²SCAN", "starting_structure": "a calculated one from the Alexandria database", "slab": {"atoms": 27, "thickness_A": 14.9, "surface_cell": {"a": 6.06, "b": 6.06, "gamma": 119.9}}}, "ground_state": {"method": "r²SCAN", "program": "dft", "energy_above_hull_meV_per_atom": 6, "magnetic_order": "none"}, "run_times": {"this_property": ["The learned potential PET-OMat, first guess at the structure, which DFT may not use (9 atoms): 12 s on 4 vCPUs (AMD EPYC).", "The learned potential PET-OMat, screening and relaxations of candidate slabs, 3 runs (at most 112 atoms): from 25 s (1 face) to 3.0 min (12 faces) on 16 vCPUs (AMD EPYC), summing to 3.9 min.", "r²SCAN relaxation in a fixed cell, 3 runs (27 atoms, 36 k-points, cell with vacuum, 5 steps): 26 to 66 s each on 16 vCPUs, summing to 2.3 min.", "r²SCAN single point, 3 runs (27 atoms, 81 k-points, cell with vacuum): 21 to 84 s each on 16 vCPUs, summing to 2.6 min.", "r²SCAN single point, 3 runs (9 atoms): from 83 s (1,134 k-points) to 92 s (1,296 k-points) on 4 vCPUs (Intel Xeon), summing to 4.4 min.", "Together these used 2.7 vCPU-hours.", "These runs were for 3 cuts of its faces together."]}}